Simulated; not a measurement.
{"formula": "TlInSe2", "space_group": "I4/mcm", "property": "relaxed structure and ground state", "method": {"name": "BEEF-vdW", "program": "VASP 6.6.1", "in_general": "The crystal is relaxed with density functional theory in VASP, a plane-wave PAW code, using BEEF-vdW, a nonlocal van der Waals functional that was trained on molecules, solids and surfaces, with spin. DFT starts from a learned potential's guess (PET-MAD or PET-OMat) where that lies near the starting structure, and from the starting structure too where the guess goes far. A few collinear magnetic orders are tried wherever a moment survives, and the relaxation keeps the starting symmetry unless such an order lowers it. All this is at 0 K, for perfectly ordered crystals, without zero-point energy, spin–orbit coupling or a Hubbard U. VASP gives the energies, forces and stresses, and our own optimiser moves the atoms and the cell, with the stress corrected for the finite cutoff.", "caveats": ["Spin–orbit coupling, which is left out, may narrow or close this gap. In our tests on 202 insulators with thallium, pooled over methods from PBE and r²SCAN to hybrids and G₀W₀, it took 0.15 eV off the gap in the median, and up to 1.0."]}, "structure": {"cell": {"a": 8.355, "c": 7.035}, "sites": [["Tl", "4a", 0, 0, 0.25], ["In", "4b", 0, 0.5, 0.25], ["Se", "8h", 0.1697, 0.6697, 0]], "relaxed_in": "BEEF-vdW", "starting_structure": "a measured one from the Crystallography Open Database", "before_relaxation": {"space_group": "I4/mcm", "cell": {"a": 8.064, "c": 6.833}, "sites": [["Tl", "4a", 0, 0, 0.25], ["In", "4b", 0, 0.5, 0.25], ["Se", "8h", 0.174, 0.674, 0]]}}, "values": {"volume_Å3_per_atom": 30.69, "density_g_per_cm3": 6.45, "formation_energy_eV_per_atom": -0.553, "band_gap_eV": 0.91, "least_direct_gap_eV": 0.91, "magnetic_order": "none"}, "measured": ["Measured at an unlisted temperature: a = 8.064 Å and c = 6.833 Å (Banys et al., Materials Letters 9, 269, 1990; COD 1537727). The relaxed volume is 10.5% larger. In the measured cell, the relaxed fractional coordinates put every atom within 0.05 Å of its measured place."], "notes_on_the_results": {"notes": ["Relaxed TlInSe₂: space group I4/mcm, 8 atoms in the primitive cell, 30.69 Å³ per atom, 6.45 g/cm³", "Neighbours: Tl has 2 Tl at 3.52 Å (180° apart). In has 4 Se at 2.67 Å [InSe₄ tetrahedron, angles 98 to 116°]. Se has 2 In at 2.67 Å (82° apart). The shortest In–In distance is 3.52 Å.", "The strongest bonds, judged by their lengths, form chains, and the shortest contact between those is Tl–Se at 3.57 Å.", "Formation energy: −0.553 eV per atom, from hcp Tl (space group P6_3/mmc), tetragonal In (space group I4/mmm) and trigonal Se (space group P3_121).", "Magnetism: no moments survive from a start with parallel spins.", "Band gap (BEEF-vdW): 0.91 eV, direct, at the zone-boundary point k = (1, 0, 0). Spin–orbit coupling, which is left out, may narrow or close this gap. In our tests on 202 insulators with thallium, pooled over methods from PBE and r²SCAN to hybrids and G₀W₀, it took 0.15 eV off the gap in the median, and up to 1.0. Here k is in the reciprocal axes of the conventional cell."]}, "run_times": {"this_calculation": ["VASP, BEEF-vdW single point (8 atoms, 3×3×3 k-mesh, spin-polarised, light settings): 55 s on 16 vCPUs (AMD EPYC).", "The learned potential PET-OMat, finite-difference Hessian to precondition DFT's relaxation, 2 runs (8 atoms): 9 to 10 s each on 4 vCPUs (AMD EPYC).", "VASP, BEEF-vdW relaxation, 2 runs (8 atoms, 3 steps): 94 s (3×3×3 k-mesh) and 2.7 min (5×5×5 k-mesh) on 16 vCPUs (AMD EPYC).", "VASP, BEEF-vdW single point with band energies (8 atoms, 45 k-points, bands at 39 k-points): 1.7 min on 16 vCPUs (AMD EPYC).", "Together these used 1.9 vCPU-hours."]}}